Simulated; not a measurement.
{"formula": "BeAsH", "space_group": "Pmc2_1", "property": "electric field gradients and quadrupole couplings", "method": {"name": "r²SCAN", "program": "dft", "known_error": "In our tests on 74 crystals, 83 quadrupole couplings of various elements lay typically 10% from the measured ones, and within 25% four times in five, though small ones can be far off."}, "notes": ["The gradients are for atoms at rest. Vzz is the tensor's principal value of largest size. A coupling is the size of eQVzz/h, for the isotope's tabulated quadrupole moment Q (Stone, IAEA, INDC(NDS)-0833, 2021).", "Our tests had no ²H."], "caution": "The crystal's structure or ground state is in some doubt; see the notes after the results.", "structure": {"cell": {"a": 3.93, "b": 5.257, "c": 3.764}, "sites": [["Be", "2a", 0, 0.1472, 0], ["As", "2b", 0.5, 0.3503, 0.0639], ["H", "2a", 0, 0.1099, 0.6235]], "relaxed_in": "r²SCAN", "starting_structure": "a calculated one from the Open Quantum Materials Database"}, "values": {"sites": {"Be": {"Vzz_1e21_V_per_m2": 0.078, "asymmetry": 0.78, "isotope": "9Be", "quadrupole_coupling_size_MHz": 0.1, "highest_NQR_line_MHz": 0.055}, "As": {"Vzz_1e21_V_per_m2": -31.0, "asymmetry": 0.54, "Vzz_axis": "along a", "isotope": "75As", "quadrupole_coupling_size_MHz": 233, "highest_NQR_line_MHz": 122}, "H": {"Vzz_1e21_V_per_m2": 1.22, "asymmetry": 0.54, "isotope": "2H", "quadrupole_coupling_size_MHz": 0.085, "highest_NQR_line_MHz": 0.075}}}, "ground_state": {"method": "r²SCAN", "program": "dft", "energy_above_hull_meV_per_atom": 39, "magnetic_order": "none"}, "notes_on_the_results": {"notes": ["By Löwdin's projections, As's p orbital along the axis of Vzz holds 1.34 electrons, and the two across it 0.99 each on average. These counts move charge from anions to cations, so they compare only between sites with like neighbours, and to about 0.03 electron. In our tests such counts followed large changes of a gradient, but not always those of about 10%.", "The remaining notes are on the crystal's structure and ground state.", "In r²SCAN, a gap as narrow as this crystal's is often half the real one, or less."]}, "run_times": {"this_property": ["r²SCAN single point with electric field gradients (6 atoms, 480 k-points): 6 s on 4 vCPUs (Intel Xeon).", "r²SCAN single point (6 atoms, 480 k-points): 16 s on 4 vCPUs (Intel Xeon).", "Together these used 88 vCPU-seconds."]}}